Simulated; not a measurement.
{"formula": "Fe3O2(PO4)2", "space_group": "P2_1/c", "property": "infrared spectrum", "method": {"name": "r²SCAN+U (U = 2.5 eV on Fe), from the harmonic vibrations at Γ and the Born charges, with those charges from Berry phases, and with the electronic permittivity in HSE06", "program": "dft", "known_error": "In our tests of r²SCAN on 200 measured infrared and Raman lines of 41 crystals, half of the frequencies were within 1.6% and nine in ten within 7%, soft ones worst, but no intensity was compared with a measurement; none of those tests was on a magnet."}, "notes": ["In our tests HSE06's electronic permittivity was 5% below the measured one in MnO, and 7 to 25% below PBEsol+U's in four oxides.", "By symmetry, the optical modes are 21Ag + 21Bg, seen in Raman spectra alone; and 23Au + 22Bu, seen in infrared spectra alone.", "Only a few kinds of bond are examined in naming a mode's motion, so it may also stretch others.", "The magnetic order has less symmetry than the atoms, and the modes are averaged over its domains, so any splitting that it causes is left out.", "The lines are at their harmonic, transverse frequencies. Stability away from Γ wasn't calculated. Intensities are areas, averaged over directions and for a mole of the formula as it's written. A relative one has the largest as 100, and is null where symmetry forbids the line. Brackets give the direction of the field that is absorbed. Only the main shares of the kinetic energy are given.", "The remaining notes are on the crystal's structure and ground state.", "In our tests on oxides, the gap in r²SCAN with a U missed measured ones by 0.5 eV on average, and was about as often too wide as too narrow.", "r²SCAN+U can choose the wrong magnetic order, or give one to a crystal that really has none."], "caution": "The crystal's structure or ground state is in some doubt; see the notes after the results.", "values": {"infrared_active_lines": 45, "strongest_line_cm-1": 1140, "its_intensity_km_per_mol": 2798, "total_intensity_km_per_mol": 19178, "highest_polar_longitudinal_frequency_cm-1": 1247, "lines": [{"frequency_cm-1": 82, "symmetry": "Bg", "relative_intensity": null, "raman_active": true, "kinetic_energy": "O 90%", "motion": "turns PO₄ groups"}, {"frequency_cm-1": 89, "symmetry": "Au (∥ b)", "relative_intensity": 0, "raman_active": false, "kinetic_energy": "O 73%, Fe 18%"}, {"frequency_cm-1": 107, "symmetry": "Ag", "relative_intensity": null, "raman_active": true, "kinetic_energy": "O 92%", "motion": "turns PO₄ groups"}, {"frequency_cm-1": 110, "symmetry": "Ag", "relative_intensity": null, "raman_active": true, "kinetic_energy": "O 51%, Fe 26%, P 22%", "motion": "shifts PO₄ groups"}, {"frequency_cm-1": 116, "symmetry": "Au (∥ b)", "relative_intensity": 0, "raman_active": false, "kinetic_energy": "O 51%, Fe 47%"}, {"frequency_cm-1": 121, "symmetry": "Bu (⊥ b)", "relative_intensity": 0, "raman_active": false, "kinetic_energy": "O 49%, Fe 46%"}, {"frequency_cm-1": 129, "symmetry": "Au (∥ b)", "relative_intensity": 3, "raman_active": false, "kinetic_energy": "Fe 56%, O 35%"}, {"frequency_cm-1": 132, "symmetry": "Bg", "relative_intensity": null, "raman_active": true, "kinetic_energy": "O 66%, Fe 23%"}, {"frequency_cm-1": 150, "symmetry": "Ag", "relative_intensity": null, "raman_active": true, "kinetic_energy": "O 50%, Fe 45%"}, {"frequency_cm-1": 151, "symmetry": "Bu (⊥ b)", "relative_intensity": 0, "raman_active": false, "kinetic_energy": "O 85%", "motion": "turns PO₄ groups"}, {"frequency_cm-1": 160, "symmetry": "Bg", "relative_intensity": null, "raman_active": true, "kinetic_energy": "O 67%, Fe 30%", "motion": "turns PO₄ groups"}, {"frequency_cm-1": 162, "symmetry": "Au (∥ b)", "relative_intensity": 3, "raman_active": false, "kinetic_energy": "Fe 63%, O 28%"}, {"frequency_cm-1": 165, "symmetry": "Ag", "relative_intensity": null, "raman_active": true, "kinetic_energy": "Fe 62%, O 32%"}, {"frequency_cm-1": 187, "symmetry": "Au (∥ b)", "relative_intensity": 0, "raman_active": false, "kinetic_energy": "O 75%, Fe 16%", "motion": "turns PO₄ groups"}, {"frequency_cm-1": 187, "symmetry": "Bg", "relative_intensity": null, "raman_active": true, "kinetic_energy": "O 74%, Fe 19%"}, {"frequency_cm-1": 191, "symmetry": "Bu (⊥ b)", "relative_intensity": 8, "raman_active": false, "kinetic_energy": "O 48%, Fe 45%"}, {"frequency_cm-1": 191, "symmetry": "Ag", "relative_intensity": null, "raman_active": true, "kinetic_energy": "O 49%, Fe 43%"}, {"frequency_cm-1": 205, "symmetry": "Bu (⊥ b)", "relative_intensity": 9, "raman_active": false, "kinetic_energy": "O 52%, Fe 38%"}, {"frequency_cm-1": 207, "symmetry": "Ag", "relative_intensity": null, "raman_active": true, "kinetic_energy": "O 62%, Fe 25%"}, {"frequency_cm-1": 212, "symmetry": "Bg", "relative_intensity": null, "raman_active": true, "kinetic_energy": "O 64%, P 21%, Fe 15%", "motion": "shifts PO₄ groups"}, {"frequency_cm-1": 214, "symmetry": "Bu (⊥ b)", "relative_intensity": 0, "raman_active": false, "kinetic_energy": "Fe 69%, O 31%"}, {"frequency_cm-1": 235, "symmetry": "Au (∥ b)", "relative_intensity": 1, "raman_active": false, "kinetic_energy": "O 52%, Fe 48%"}, {"frequency_cm-1": 241, "symmetry": "Au (∥ b)", "relative_intensity": 2, "raman_active": false, "kinetic_energy": "O 59%, Fe 35%"}, {"frequency_cm-1": 256, "symmetry": "Bg", "relative_intensity": null, "raman_active": true, "kinetic_energy": "O 53%, Fe 40%"}, {"frequency_cm-1": 264, "symmetry": "Ag", "relative_intensity": null, "raman_active": true, "kinetic_energy": "O 67%, Fe 31%"}, {"frequency_cm-1": 267, "symmetry": "Bg", "relative_intensity": null, "raman_active": true, "kinetic_energy": "O 46%, Fe 46%"}, {"frequency_cm-1": 268, "symmetry": "Bu (⊥ b)", "relative_intensity": 2, "raman_active": false, "kinetic_energy": "Fe 59%, O 40%"}, {"frequency_cm-1": 279, "symmetry": "Bu (⊥ b)", "relative_intensity": 7, "raman_active": false, "kinetic_energy": "O 57%, Fe 32%"}, {"frequency_cm-1": 291, "symmetry": "Bg", "relative_intensity": null, "raman_active": true, "kinetic_energy": "O 58%, Fe 31%"}, {"frequency_cm-1": 293, "symmetry": "Bu (⊥ b)", "relative_intensity": 3, "raman_active": false, "kinetic_energy": "O 52%, Fe 46%"}, {"frequency_cm-1": 298, "symmetry": "Au (∥ b)", "relative_intensity": 16, "raman_active": false, "kinetic_energy": "Fe 52%, O 47%", "motion": "stretches Fe–O"}, {"frequency_cm-1": 302, "symmetry": "Ag", "relative_intensity": null, "raman_active": true, "kinetic_energy": "O 74%"}, {"frequency_cm-1": 314, "symmetry": "Au (∥ b)", "relative_intensity": 0, "raman_active": false, "kinetic_energy": "O 64%, Fe 26%"}, {"frequency_cm-1": 318, "symmetry": "Bg", "relative_intensity": null, "raman_active": true, "kinetic_energy": "O 56%, Fe 41%"}, {"frequency_cm-1": 328, "symmetry": "Bu (⊥ b)", "relative_intensity": 6, "raman_active": false, "kinetic_energy": "O 74%, Fe 20%"}, {"frequency_cm-1": 331, "symmetry": "Au (∥ b)", "relative_intensity": 1, "raman_active": false, "kinetic_energy": "O 64%, Fe 28%"}, {"frequency_cm-1": 333, "symmetry": "Bu (⊥ b)", "relative_intensity": 44, "raman_active": false, "kinetic_energy": "O 60%, Fe 40%", "motion": "stretches Fe–O"}, {"frequency_cm-1": 336, "symmetry": "Ag", "relative_intensity": null, "raman_active": true, "kinetic_energy": "O 83%, Fe 16%", "motion": "turns PO₄ groups"}, {"frequency_cm-1": 347, "symmetry": "Au (∥ b)", "relative_intensity": 48, "raman_active": false, "kinetic_energy": "O 65%, Fe 33%"}, {"frequency_cm-1": 350, "symmetry": "Bg", "relative_intensity": null, "raman_active": true, "kinetic_energy": "O 72%, Fe 24%"}, {"frequency_cm-1": 363, "symmetry": "Au (∥ b)", "relative_intensity": 0, "raman_active": false, "kinetic_energy": "O 54%, Fe 45%", "motion": "stretches Fe–O"}, {"frequency_cm-1": 364, "symmetry": "Ag", "relative_intensity": null, "raman_active": true, "kinetic_energy": "O 82%"}, {"frequency_cm-1": 366, "symmetry": "Bu (⊥ b)", "relative_intensity": 5, "raman_active": false, "kinetic_energy": "O 66%, Fe 32%", "motion": "stretches Fe–O"}, {"frequency_cm-1": 377, "symmetry": "Ag", "relative_intensity": null, "raman_active": true, "kinetic_energy": "O 97%", "motion": "bends PO₄ groups"}, {"frequency_cm-1": 384, "symmetry": "Bu (⊥ b)", "relative_intensity": 2, "raman_active": false, "kinetic_energy": "O 89%", "motion": "bends PO₄ groups"}, {"frequency_cm-1": 385, "symmetry": "Bg", "relative_intensity": null, "raman_active": true, "kinetic_energy": "O 93%", "motion": "bends PO₄ groups"}, {"frequency_cm-1": 397, "symmetry": "Ag", "relative_intensity": null, "raman_active": true, "kinetic_energy": "O 91%", "motion": "stretches Fe–O"}, {"frequency_cm-1": 401, "symmetry": "Au (∥ b)", "relative_intensity": 4, "raman_active": false, "kinetic_energy": "O 86%", "motion": "bends PO₄ groups"}, {"frequency_cm-1": 412, "symmetry": "Bg", "relative_intensity": null, "raman_active": true, "kinetic_energy": "O 87%", "motion": "stretches Fe–O"}, {"frequency_cm-1": 419, "symmetry": "Ag", "relative_intensity": null, "raman_active": true, "kinetic_energy": "O 91%", "motion": "bends PO₄ groups"}, {"frequency_cm-1": 425, "symmetry": "Bu (⊥ b)", "relative_intensity": 3, "raman_active": false, "kinetic_energy": "O 84%", "motion": "stretches Fe–O"}, {"frequency_cm-1": 439, "symmetry": "Au (∥ b)", "relative_intensity": 3, "raman_active": false, "kinetic_energy": "O 86%", "motion": "bends PO₄ groups"}, {"frequency_cm-1": 452, "symmetry": "Bu (⊥ b)", "relative_intensity": 27, "raman_active": false, "kinetic_energy": "O 78%", "motion": "stretches Fe–O"}, {"frequency_cm-1": 454, "symmetry": "Bg", "relative_intensity": null, "raman_active": true, "kinetic_energy": "O 88%", "motion": "bends PO₄ groups"}, {"frequency_cm-1": 467, "symmetry": "Au (∥ b)", "relative_intensity": 4, "raman_active": false, "kinetic_energy": "O 57%, Fe 39%", "motion": "stretches Fe–O"}, {"frequency_cm-1": 547, "symmetry": "Ag", "relative_intensity": null, "raman_active": true, "kinetic_energy": "O 79%, P 17%", "motion": "stretches Fe–O"}, {"frequency_cm-1": 557, "symmetry": "Au (∥ b)", "relative_intensity": 1, "raman_active": false, "kinetic_energy": "O 63%, P 31%", "motion": "bends PO₄ groups"}, {"frequency_cm-1": 562, "symmetry": "Bu (⊥ b)", "relative_intensity": 7, "raman_active": false, "kinetic_energy": "O 64%, P 24%", "motion": "bends PO₄ groups"}, {"frequency_cm-1": 570, "symmetry": "Bg", "relative_intensity": null, "raman_active": true, "kinetic_energy": "O 95%", "motion": "stretches Fe–O"}, {"frequency_cm-1": 571, "symmetry": "Bu (⊥ b)", "relative_intensity": 5, "raman_active": false, "kinetic_energy": "O 58%, P 36%", "motion": "bends PO₄ groups"}, {"frequency_cm-1": 575, "symmetry": "Bg", "relative_intensity": null, "raman_active": true, "kinetic_energy": "O 63%, P 36%", "motion": "bends PO₄ groups"}, {"frequency_cm-1": 579, "symmetry": "Ag", "relative_intensity": null, "raman_active": true, "kinetic_energy": "O 63%, P 28%", "motion": "bends PO₄ groups"}, {"frequency_cm-1": 586, "symmetry": "Au (∥ b)", "relative_intensity": 5, "raman_active": false, "kinetic_energy": "O 60%, P 28%", "motion": "bends PO₄ groups"}, {"frequency_cm-1": 589, "symmetry": "Ag", "relative_intensity": null, "raman_active": true, "kinetic_energy": "O 81%, P 17%", "motion": "bends PO₄ groups"}, {"frequency_cm-1": 597, "symmetry": "Bg", "relative_intensity": null, "raman_active": true, "kinetic_energy": "O 68%, P 26%", "motion": "bends PO₄ groups"}, {"frequency_cm-1": 600, "symmetry": "Au (∥ b)", "relative_intensity": 2, "raman_active": false, "kinetic_energy": "O 82%", "motion": "stretches Fe–O"}, {"frequency_cm-1": 603, "symmetry": "Bu (⊥ b)", "relative_intensity": 5, "raman_active": false, "kinetic_energy": "O 64%, P 27%", "motion": "bends PO₄ groups"}, {"frequency_cm-1": 606, "symmetry": "Ag", "relative_intensity": null, "raman_active": true, "kinetic_energy": "O 67%, P 29%", "motion": "bends PO₄ groups"}, {"frequency_cm-1": 606, "symmetry": "Bg", "relative_intensity": null, "raman_active": true, "kinetic_energy": "O 70%, P 28%", "motion": "bends PO₄ groups"}, {"frequency_cm-1": 620, "symmetry": "Au (∥ b)", "relative_intensity": 7, "raman_active": false, "kinetic_energy": "O 68%, P 24%", "motion": "bends PO₄ groups"}, {"frequency_cm-1": 647, "symmetry": "Bu (⊥ b)", "relative_intensity": 41, "raman_active": false, "kinetic_energy": "O 74%, Fe 17%", "motion": "stretches Fe–O"}, {"frequency_cm-1": 894, "symmetry": "Ag", "relative_intensity": null, "raman_active": true, "kinetic_energy": "O 61%, P 38%", "motion": "stretches P–O antisymmetrically"}, {"frequency_cm-1": 929, "symmetry": "Au (∥ b)", "relative_intensity": 66, "raman_active": false, "kinetic_energy": "O 63%, P 37%", "motion": "stretches P–O antisymmetrically"}, {"frequency_cm-1": 965, "symmetry": "Bg", "relative_intensity": null, "raman_active": true, "kinetic_energy": "O 73%, P 27%", "motion": "stretches P–O"}, {"frequency_cm-1": 970, "symmetry": "Bu (⊥ b)", "relative_intensity": 45, "raman_active": false, "kinetic_energy": "O 68%, P 32%", "motion": "stretches P–O antisymmetrically"}, {"frequency_cm-1": 980, "symmetry": "Bu (⊥ b)", "relative_intensity": 64, "raman_active": false, "kinetic_energy": "O 76%, P 24%", "motion": "stretches P–O"}, {"frequency_cm-1": 1017, "symmetry": "Au (∥ b)", "relative_intensity": 0, "raman_active": false, "kinetic_energy": "O 90%", "motion": "stretches P–O"}, {"frequency_cm-1": 1025, "symmetry": "Ag", "relative_intensity": null, "raman_active": true, "kinetic_energy": "O 86%", "motion": "stretches P–O"}, {"frequency_cm-1": 1027, "symmetry": "Bg", "relative_intensity": null, "raman_active": true, "kinetic_energy": "O 67%, P 33%", "motion": "stretches P–O antisymmetrically"}, {"frequency_cm-1": 1061, "symmetry": "Bg", "relative_intensity": null, "raman_active": true, "kinetic_energy": "O 87%", "motion": "stretches P–O"}, {"frequency_cm-1": 1066, "symmetry": "Bu (⊥ b)", "relative_intensity": 52, "raman_active": false, "kinetic_energy": "O 85%", "motion": "stretches P–O"}, {"frequency_cm-1": 1069, "symmetry": "Ag", "relative_intensity": null, "raman_active": true, "kinetic_energy": "O 66%, P 34%", "motion": "stretches P–O antisymmetrically"}, {"frequency_cm-1": 1074, "symmetry": "Au (∥ b)", "relative_intensity": 76, "raman_active": false, "kinetic_energy": "O 62%, P 38%", "motion": "stretches P–O antisymmetrically"}, {"frequency_cm-1": 1092, "symmetry": "Ag", "relative_intensity": null, "raman_active": true, "kinetic_energy": "O 75%, P 25%", "motion": "stretches P–O antisymmetrically"}, {"frequency_cm-1": 1114, "symmetry": "Au (∥ b)", "relative_intensity": 2, "raman_active": false, "kinetic_energy": "O 74%, P 25%", "motion": "stretches P–O antisymmetrically"}, {"frequency_cm-1": 1140, "symmetry": "Bu (⊥ b)", "relative_intensity": 100, "raman_active": false, "kinetic_energy": "O 65%, P 35%", "motion": "stretches P–O antisymmetrically"}, {"frequency_cm-1": 1142, "symmetry": "Bg", "relative_intensity": null, "raman_active": true, "kinetic_energy": "O 64%, P 36%", "motion": "stretches P–O antisymmetrically"}]}, "structure": {"cell": {"a": 7.351, "b": 7.249, "c": 7.329, "beta": 118.24}, "sites": [["Fe", "2a", 0, 0, 0], ["Fe", "4e", 0.2583, 0.2226, 0.774], ["P", "4e", 0.2541, 0.633, 0.9935], ["O", "4e", 0.0715, 0.7285, 0.4069], ["O", "4e", 0.2124, 0.5093, 0.8054], ["O", "4e", 0.2004, 0.1468, -0.0044], ["O", "4e", 0.252, 0.5168, 0.1646], ["O", "4e", 0.4527, 0.7406, 0.0668]], "relaxed_in": "r²SCAN+U (U = 2.5 eV on Fe)", "starting_structure": "a calculated one from the Materials Project"}, "ground_state": {"method": "r²SCAN+U", "program": "dft", "energy_above_hull_meV_per_atom": 59, "magnetic_order": "antiferromagnetic"}, "notes_on_the_results": {"notes": ["The Born charges, as means over directions and each element's atoms, are 3.98 for Fe, 4.87 for P and −2.17 for O. A line's dipole needn't follow from the mean Born charges, since their principal values run from 3.03 to 4.74 for Fe and from −4.78 to −0.69 for O.", "The remaining notes are on the crystal's structure and ground state.", "Learned potentials relaxed some other structures of this formula and put them higher, and DFT didn't calculate them, so one may still be lower.", "In its magnetic order, a distortion shifts atoms by up to 0.02 Å, which is averaged out in the structure that is given."]}, "run_times": {"this_property": ["r²SCAN+U finite-difference Γ-point phonons with their ground state (30 atoms, 72 k-points, spin-polarised): 68 min on 16 vCPUs (AMD EPYC).", "r²SCAN+U single point with Berry-phase polarisation, 91 runs (30 atoms, 5×5×5 k-mesh, spin-polarised): 51 s to 1.9 min each on 16 vCPUs, summing to 1.8 h.", "HSE06 single point (30 atoms, 3×3×3 k-mesh, spin-polarised): 13 min on 16 vCPUs (AMD EPYC).", "HSE06 DFPT permittivity and Born charges with their ground state (30 atoms, 3×3×3 k-mesh, further k-points of its own for the field's response, spin-polarised): 15 min on 32 vCPUs (AMD EPYC).", "Together these used 59 vCPU-hours."]}}